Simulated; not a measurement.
{"formula": "WMoS4", "space_group": "Amm2", "property": "pair of antisites", "of": {"defect": "Mo and W on each other's sites", "charge": 0}, "method": {"name": "r²SCAN+rVV10 supercell, relaxed in a fixed cell", "program": "dft", "known_error": "It wasn't checked against measurement; in seven tests a larger cell changed it by up to 0.34 eV, and may change it by more where the two atoms aren't neighbours or leave their sites."}, "notes": ["Two nearby atoms of unlike elements, from among Mo and W, were exchanged in a supercell of 72 atoms that repeats every 12.2 Å, and all atoms were relaxed in the fixed cell.", "Only the neutral defect was calculated, though in a crystal with a gap a charged one may cost less.", "The values leave out spin–orbit coupling.", "The remaining notes are on the crystal's structure and ground state.", "The gap in r²SCAN+rVV10 is typically 20 to 30% too narrow, by our tests."], "caution": "The crystal's structure or ground state is in some doubt; see the notes after the results.", "values": {"energy_to_exchange_two_nearby_atoms_eV": 0.01}, "structure": {"cell": {"a": 3.179, "b": 12.642, "c": 5.488}, "sites": [["W", "2a", 0, 0, 0], ["Mo", "2b", 0.5, 0, 0.4978], ["S", "4d", 0, 0.1233, 0.3319], ["S", "4e", 0.5, 0.1231, 0.8329]], "relaxed_in": "r²SCAN+rVV10", "starting_structure": "a calculated one from the Open Quantum Materials Database"}, "ground_state": {"method": "r²SCAN+rVV10", "program": "dft", "energy_above_hull_meV_per_atom": 3, "magnetic_order": "none"}, "notes_on_the_results": {"notes": ["The cheapest pair is Mo–W (3.16 Å), whose exchange takes 0.01 eV.", "The mean distance to the atoms that were nearest to each site goes from 2.41 to 2.40 Å with W on Mo's site (6 S) and from 2.40 to 2.41 Å with Mo on W's site (6 S).", "The crystal's gap in r²SCAN+rVV10 is 1.11 eV, and the swap leaves no level deep in it, and no free electrons or holes.", "A learned potential (PET-OMat) gave DFT its first guesses, and found no other low minimum by pushing the atoms around this pair, leaving aside any in which it goes back. Also relaxed: Mo–W (3.18 Å), at the same energy.", "The remaining notes are on the crystal's structure and ground state.", "The crystal's relaxation moved far from the starting structure."]}, "run_times": {"this_property": ["The learned potential PET-OMat, relaxations of a supercell with an antisite pair (72 atoms, 2 defect positions): 27 s on 16 vCPUs (AMD EPYC).", "r²SCAN+rVV10 relaxation in a fixed cell, 3 runs (72 atoms, 8 k-points, 4 steps): 35 to 45 s each on 16 vCPUs (AMD EPYC), summing to 2.0 min.", "r²SCAN+rVV10 single point, 6 runs (72 atoms): from 27 s (16 k-points) to 67 s (8 k-points, spin-polarised) on 16 vCPUs (AMD EPYC), summing to 4.7 min.", "r²SCAN+rVV10 single point, 2 runs (6 atoms): 7 s (96 k-points) and 8 s (192 k-points) on 4 vCPUs (AMD EPYC).", "Together these used 1.9 vCPU-hours.", "Its runs, timed or not, include those on the perfect crystal."]}}